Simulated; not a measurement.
{"formula": "Cs3As", "space_group": "P6_3cm", "property": "relaxed structure and ground state", "method": {"name": "vdW-DF3-opt2", "program": "VASP 6.6.1", "in_general": "The crystal is relaxed with density functional theory in VASP, a plane-wave PAW code, using vdW-DF3-opt2, a nonlocal van der Waals functional, with spin. DFT starts from a learned potential's guess (PET-MAD or PET-OMat) where that lies near the starting structure, and from the starting structure too where the guess goes far. A few collinear magnetic orders are tried wherever a moment survives, and the relaxation keeps the starting symmetry unless such an order lowers it. All this is at 0 K, for perfectly ordered crystals, without zero-point energy, spin–orbit coupling or a Hubbard U. VASP gives the energies, forces and stresses, and our own optimiser moves the atoms and the cell, with the stress corrected for the finite cutoff."}, "structure": {"cell": {"a": 10.66, "c": 11.11}, "sites": [["Cs", "2a", 0, 0, 0], ["Cs", "4b", "1/3", "2/3", 0.1488], ["Cs", "6c", 0.2879, 0, 0.2529], ["Cs", "6c", 0.3723, 0, 0.9226], ["As", "6c", 0.3265, 0, 0.5868]], "relaxed_in": "vdW-DF3-opt2", "starting_structure": "a measured one from the Crystallography Open Database", "before_relaxation": {"space_group": "P6_3cm", "cell": {"a": 10.783, "c": 11.147}, "sites": [["Cs", "2a", 0, 0, 0], ["Cs", "4b", "1/3", "2/3", 0.1258], ["Cs", "6c", 0.2957, 0, 0.2427], ["Cs", "6c", 0.3669, 0, 0.9112], ["As", "6c", 0.3284, 0, 0.5773]]}}, "values": {"volume_Å3_per_atom": 45.56, "density_g_per_cm3": 4.32, "formation_energy_eV_per_atom": -0.366, "band_gap_eV": 0.0, "magnetic_order": "none"}, "measured": ["Measured at an unlisted temperature: a = 10.783 Å and c = 11.147 Å (Hirt and Deiseroth, Zeitschrift für Kristallographie - New Crystal Structures 218, 6, 2003; COD 8100296). The relaxed volume is 2.6% smaller. In the measured cell, the relaxed fractional coordinates put every atom within 0.13 Å of its measured place."], "notes_on_the_results": {"notes": ["Relaxed Cs₃As: space group P6_3cm, 24 atoms in the primitive cell, 45.56 Å³ per atom, 4.32 g/cm³", "Neighbours: Cs1 has 3 As at 3.61 Å [CsAs₃, with angles of 113°]. Cs2 has 3 As at 3.66 Å [CsAs₃, with angles of 117°]. Cs3 has 3 As (1 at 3.73 and 2 at 3.78 Å) and 1 Cs at 3.78 Å [CsAs₃, with angles of 106 and 122°; 1 more As at 4.51 Å]. Cs4 has 4 As (1 at 3.69, 1 at 3.76 and 2 at 4.17 Å) and 7 Cs at 3.78 to 4.20 Å [CsAs₄ tetrahedron, uneven bonds, angles 93 to 127°]. As has 10 Cs at 3.61 to 4.17 Å.", "Formation energy: −0.366 eV per atom, from bcc Cs (space group Im-3m) and grey As (space group R-3m).", "Magnetism: no moments survive from a start with parallel spins.", "Band gap (vdW-DF3-opt2): none, or under 0.05 eV, as the valence and conduction bands touch or nearly do. The density of states at the Fermi level, averaged over about 0.1 eV, is 0.05 per eV per atom."]}, "run_times": {"this_calculation": ["VASP, vdW-DF3-opt2 single point (24 atoms, 2×2×2 k-mesh, spin-polarised, light settings): 3.1 min on 32 vCPUs (Intel Xeon).", "The learned potential PET-OMat, finite-difference Hessian to precondition DFT's relaxation, 2 runs (24 atoms): 9 to 10 s each on 4 vCPUs (AMD EPYC).", "VASP, vdW-DF3-opt2 relaxation, 2 runs (24 atoms): 19 min (3×3×3 k-mesh, 6 steps) and 20 min (4×4×4 k-mesh, 3 steps) on 32 vCPUs.", "VASP, vdW-DF3-opt2 single point with band energies (24 atoms, 4×4×4 k-mesh, bands at 111 k-points): 22 min on 32 vCPUs (AMD EPYC).", "Together these used 34 vCPU-hours."]}}